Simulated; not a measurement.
{"material": "amorphous Al₇₄B₂₆ oxide", "family": "silicate glasses and oxynitrides", "design": {"base": "Al", "second": "B", "second_percent": 26, "third": null, "third_percent": 0, "fourth": null, "fourth_percent": 0, "nitrogen": 0}, "nominal_atomic_percent": {"Al": 29.6, "B": 10.4, "O": 60.0}, "method": "One cell of this glass, which learned potentials quenched from the melt and DFT then relaxed. One cell's values scatter about the glass's. Springs kept the hot anions from pairing. So fast a quench leaves more disorder than a real glass has, and the composition may really crystallise or unmix. VASP then calculated the cells in r²SCAN+rVV10 at one k-point, without spin. A cell counts as relaxed if no force is over 0.15 eV/Å. A learned potential proposes how the ions follow a strain or a field, and directions in which it slides are pinned. That can leave one cell's modulus a fifth too high. The moduli are Voigt's averages, an upper bound. Neighbours are counted within 1.32 times the cation's usual distance to its three nearest anions, and their means are over the cations. The mean bond length averages each kind of bond's median. The formation energy is from the elements' crystals and molecules, whose runs had their own cutoff and k-meshes, with no correction. The electrons' responses are plain r²SCAN's. The spectrum is of independent electrons on a finer mesh, with the empty bands raised by HSE06's shift. Tauc's line is fitted where α is 30,000 to 200,000 per cm, and no gap is given where it ends well below the cells' lowest transitions. The index is at 633 nm, from ε∞ in a finite field, with that spectrum's dispersion.", "check_against_measurements": {"summary": "Against measurements on dense films and bulk glasses of oxides and oxynitrides, this method's mean error, and its root-mean-square error in a change, were: density 1% low and 5% (45 cases); Young's modulus 18% low and 21% (29 cases); index 1% high and 3% (34 cases); dielectric constant κ 3% low and 37% (76 cases); Tauc gap 13% low and 23% (31 cases, and 1 with no value). Over amorphous materials of all sorts, they were 1% high and 2% for 50 bond lengths, and 1% high and 13% for 53 coordination numbers. No formation energy or thermal conductivity was compared.", "properties": {"density": {"bar": "met", "least_change_taken_as_resolved": "12%"}, "Young's modulus": {"bar": "missed, with an error in a change of 21% (23% among films), against a bar of 11% and 64% for predicting no change", "least_change_taken_as_resolved": "26%"}, "refractive index": {"bar": "missed, with an error in a change of 4.1% among films, against a bar of 3.5% and 19% for predicting no change", "least_change_taken_as_resolved": "7%"}, "dielectric constant κ": {"bar": "missed, with an error in a change of 37% (45% among films), against a bar of 15% and 90% for predicting no change", "least_change_taken_as_resolved": "57%"}, "Tauc gap": {"bar": "missed, with an error in a change of 23%, against a bar of 9% and 39% for predicting no change", "least_change_taken_as_resolved": "26%"}, "mean bond length": {"bar": "missed, with an error in a change of 2.7% among films, against a bar of 2% and 22% for predicting no change", "least_change_taken_as_resolved": "4%"}, "mean coordination number": {"bar": "missed, with an error in a change of 13% (15% among films), against a bar of 10% and 69% for predicting no change", "least_change_taken_as_resolved": "17%"}}}, "atoms_in_the_cell": {"Al": 29, "B": 11, "O": 60}, "density_g_per_cm3": 2.953, "youngs_modulus_gpa": 159.721, "mean_coordination": 4.3, "mean_bond_length_angstrom": 1.732, "formation_energy_ev_per_atom": -3.029, "static_dielectric_constant": 6.796, "refractive_index": 1.643, "tauc_gap_ev": 6.097, "bulk_modulus_gpa": 117.36, "shear_modulus_gpa": 62.726, "electronic_dielectric_constant": 2.663, "hse06_gap_between_levels_at_gamma_ev": 5.829, "failures": [], "structure_from_the_learned_potential": {"cubic_cell_side_angstrom": 10.174, "positions_angstrom": {"Al": [[2.849, 6.835, 3.518], [6.339, 7.369, 6.95], [3.1, 0.973, 5.778], [0.721, 0.322, 0.489], [4.77, 0.873, 3.612], [7.511, 5.325, 5.321], [4.882, 0.499, 0.176], [4.232, 6.074, 9.084], [8.926, 7.586, 0.07], [3.038, 8.456, 0.522], [5.876, 7.596, 3.967], [6.149, 7.597, 0.245], [9.652, 2.899, 0.282], [7.204, 4.748, 0.813], [8.667, 9.18, 7.545], [0.444, 5.009, 5.056], [5.623, 0.293, 6.966], [9.13, 6.104, 7.669], [2.822, 4.293, 7.217], [1.68, 4.242, 2.104], [9.083, 3.633, 3.217], [8.502, 1.114, 2.846], [1.524, 1.488, 3.47], [7.915, 0.21, 0.211], [0.763, 8.722, 2.369], [6.934, 2.564, 8.898], [4.613, 5.368, 2.057], [1.047, 7.6, 5.665], [5.527, 2.954, 5.952]], "B": [[0.837, 2.442, 6.363], [9.471, 9.208, 4.715], [9.673, 1.634, 8.475], [0.257, 5.32, 10.081], [3.886, 8.46, 5.666], [6.279, 3.464, 3.366], [3.985, 2.534, 2.119], [2.395, 7.174, 8.025], [3.891, 3.359, 9.956], [6.556, 9.247, 2.542], [3.623, 1.315, 8.452]], "O": [[7.47, 8.755, 10.008], [10.126, 1.823, 7.139], [9.647, 9.037, 6.068], [7.444, 2.599, 3.241], [8.959, 0.336, 8.668], [6.339, 4.036, 4.794], [8.701, 2.68, 8.93], [7.443, 5.828, 7.054], [2.527, 2.687, 2.478], [4.611, 6.588, 3.377], [1.656, 7.992, 7.319], [4.907, 6.233, 0.571], [9.946, 2.094, 3.351], [8.674, 3.928, 1.408], [0.479, 4.511, 3.294], [0.235, 8.372, 4.045], [9.886, 8.93, 0.905], [9.976, 5.091, 8.819], [5.02, 7.664, 5.713], [1.207, 3.828, 6.422], [4.091, 3.769, 6.261], [3.947, 9.626, 6.36], [0.572, 1.733, 9.498], [2.921, 1.718, 7.415], [6.501, 1.181, 9.925], [3.088, 0.678, 4.041], [7.572, 6.385, 0.34], [0.886, 4.153, 0.506], [5.54, 7.128, 8.512], [1.111, 0.261, 2.276], [4.399, 1.176, 1.793], [3.033, 6.042, 7.482], [1.758, 6.152, 4.748], [4.194, 3.594, 1.103], [6.244, 4.578, 2.393], [8.897, 4.385, 4.857], [4.927, 2.768, 3.298], [2.319, 7.937, 2.115], [6.904, 9.159, 7.04], [9.073, 7.69, 8.409], [2.826, 7.25, 9.367], [6.643, 7.935, 2.259], [4.578, 0.329, 8.491], [2.258, 9.872, 10.123], [5.121, 1.285, 5.414], [9.11, 1.285, 1.066], [10.019, 6.292, 6.182], [4.784, 8.915, 0.532], [2.842, 8.211, 4.85], [7.192, 0.117, 1.974], [6.338, 2.072, 7.311], [7.22, 6.961, 4.843], [0.084, 6.447, 0.589], [1.462, 1.724, 5.349], [8.65, 10.02, 4.074], [6.375, 3.975, 9.67], [3.576, 4.311, 9.038], [3.744, 2.026, 9.661], [2.873, 5.413, 2.336], [5.686, 9.485, 3.629]]}}, "structure_relaxed_by_dft": {"cubic_cell_side_angstrom": 10.153, "positions_angstrom": {"Al": [[2.85, 6.85, 3.504], [6.337, 7.284, 6.832], [3.069, 0.953, 5.753], [0.727, 0.328, 0.466], [4.763, 0.86, 3.592], [7.508, 5.22, 5.416], [4.886, 0.481, 0.183], [4.175, 6.024, 9.014], [8.874, 7.563, 0.077], [3.041, 8.429, 0.525], [5.892, 7.598, 4.032], [6.091, 7.549, 0.004], [9.648, 2.905, 0.263], [7.167, 4.743, 0.798], [8.625, 9.146, 7.537], [0.453, 5.017, 5.017], [5.597, 0.269, 6.947], [9.151, 6.058, 7.664], [2.784, 4.269, 7.193], [1.707, 4.236, 2.116], [9.077, 3.686, 3.155], [8.523, 1.16, 2.838], [1.524, 1.47, 3.444], [7.914, 0.194, 0.236], [0.717, 8.685, 2.342], [6.912, 2.555, 8.887], [4.625, 5.405, 2.034], [1.03, 7.596, 5.642], [5.502, 2.934, 5.966]], "B": [[0.797, 2.416, 6.312], [9.442, 9.222, 4.721], [9.634, 1.629, 8.442], [0.304, 5.313, 10.066], [3.812, 8.46, 5.652], [6.279, 3.463, 3.359], [3.986, 2.534, 2.113], [2.354, 7.163, 8.007], [3.861, 3.345, 9.939], [6.706, 9.215, 2.673], [3.609, 1.307, 8.432]], "O": [[7.419, 8.733, 9.984], [10.055, 1.824, 7.095], [9.624, 9.005, 6.069], [7.46, 2.633, 3.201], [8.916, 0.328, 8.655], [6.332, 3.995, 4.805], [8.675, 2.691, 8.906], [7.482, 5.651, 7.146], [2.53, 2.681, 2.489], [4.627, 6.694, 3.291], [1.625, 7.992, 7.3], [4.884, 6.211, 0.507], [9.971, 2.164, 3.287], [8.659, 3.957, 1.357], [0.475, 4.593, 3.246], [0.165, 8.345, 4.013], [9.839, 8.922, 0.865], [10.085, 5.082, 8.774], [4.925, 7.651, 5.695], [1.202, 3.797, 6.351], [4.126, 3.84, 6.286], [3.89, 9.611, 6.371], [0.578, 1.727, 9.447], [2.914, 1.733, 7.383], [6.501, 1.18, 9.934], [3.081, 0.667, 4.013], [7.51, 6.384, 0.33], [0.914, 4.138, 0.525], [5.513, 7.062, 8.41], [1.077, 0.243, 2.268], [4.39, 1.164, 1.779], [2.975, 6.019, 7.466], [1.783, 6.148, 4.747], [4.177, 3.596, 1.1], [6.232, 4.6, 2.395], [8.888, 4.393, 4.807], [4.943, 2.749, 3.281], [2.282, 7.91, 2.092], [6.87, 9.112, 7.012], [9.027, 7.647, 8.392], [2.808, 7.238, 9.345], [6.979, 7.914, 2.587], [4.575, 0.323, 8.479], [2.279, 9.858, 10.112], [5.072, 1.284, 5.412], [9.116, 1.301, 1.053], [9.989, 6.282, 6.153], [4.802, 8.857, 0.521], [2.764, 8.248, 4.821], [7.245, 0.113, 2.006], [6.324, 2.043, 7.304], [7.084, 6.885, 5.105], [0.056, 6.429, 0.594], [1.423, 1.664, 5.319], [8.663, 10.119, 4.14], [6.324, 3.956, 9.654], [3.52, 4.286, 9.014], [3.731, 2.011, 9.642], [2.905, 5.401, 2.366], [5.693, 9.48, 3.645]]}}, "run_times": ["melt and quench on the learned potential PET-MAD-S 1.6 (with VASP's single points, to correct its pressure), 6 runs (100 atoms): 2,738 to 7,703 s each on 4 vCPUs (AMD EPYC, Intel Xeon).", "r²SCAN+rVV10 relaxation in VASP, 6 runs (100 atoms): 159 to 470 s each on 16 vCPUs (AMD EPYC, Intel Xeon).", "r²SCAN response to a field in VASP, 4 runs (100 atoms): 273 to 833 s each on 16 vCPUs (AMD EPYC, Intel Xeon).", "r²SCAN+rVV10 force constants in VASP, 4 runs (100 atoms): 369 to 530 s each on 16 vCPUs (AMD EPYC, Intel Xeon).", "r²SCAN+rVV10 elastic constants in VASP, 6 runs (100 atoms): 475 to 776 s each on 16 vCPUs (AMD EPYC, Intel Xeon).", "HSE06 levels in VASP, 4 runs (100 atoms): 90 to 142 s each on 16 vCPUs (AMD EPYC, Intel Xeon).", "r²SCAN optical spectrum in VASP, 4 runs (100 atoms): 263 to 770 s each on 16 vCPUs (AMD EPYC, Intel Xeon)."]}